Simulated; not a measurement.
{"formula": "CrNb2O6", "space_group": "C2/m", "property": "band gap and magnetic moments under pressure", "method": {"name": "r²SCAN+U (U = 1 eV on Cr), from cells of slightly less and more volume with the shape and atoms relaxed, at 0 K", "program": "dft", "known_error": "In our tests of r²SCAN on nine mostly stiff crystals without moments, the gap's dE/d ln V was on average 1.0 eV from the measured one and its dE/dP 7 meV per GPa, though a soft crystal's error per GPa can be many times that, and those tests say nothing of a magnet's slopes."}, "notes": ["The remaining notes are on the crystal's structure and ground state.", "In our tests on oxides, the gap in r²SCAN with a U missed measured ones by 0.5 eV on average, and was about as often too wide as too narrow.", "r²SCAN+U can choose the wrong magnetic order, or give one to a crystal that really has none."], "caution": "Some of these results are doubtful; see the notes after them.", "values": {"gap_slope_with_pressure_meV_per_GPa": -32.8, "gap_slope_with_log_volume_eV": 3.87, "least_direct_gap_slope_with_log_volume_eV": null, "log_moment_slope_with_log_volume": 0.03, "hydrostatic_bulk_modulus_GPa": 118}, "structure": {"cell": {"a": 9.849, "b": 3.775, "c": 6.649, "beta": 114.81}, "sites": [["Cr", "2a", 0, 0, 0], ["Nb", "4i", 0.1835, 0, 0.6461], ["O", "4i", 0.0163, 0, 0.709], ["O", "4i", 0.3026, 0, 0.4301], ["O", "4i", 0.3483, 0, 0.9044]], "relaxed_in": "r²SCAN+U (U = 1 eV on Cr)", "starting_structure": "a calculated one from the Alexandria database"}, "ground_state": {"method": "r²SCAN+U", "program": "dft", "energy_above_hull_meV_per_atom": 60, "band_gap_eV": 1.32, "magnetic_order": "antiferromagnetic"}, "notes_on_the_results": {"notes": ["With 2% less and more volume (steps of 0.02 in ln V), and the shape and atoms relaxed, in the same magnetic order, the pressure changes by +2.46 and −2.25 GPa, which is a bulk modulus of 118 GPa. Each 1% of volume changes a by 0.27%, b by 0.25% and c by 0.41%, and the angles too.", "The r²SCAN+U gap changes by −77 meV when squeezed and by +78 meV when stretched, so dE/d ln V is 3.87 eV and dE/dP is −32.8 meV per GPa.", "The least direct gap changes by −93 meV when squeezed and by +66 meV when stretched. Those make no single slope. The squeezed side alone gives a dE/d ln V of 4.65 eV and the stretched side 3.31, and neither counts as a result.", "The integral of the spin density's size, which is 0.46 μB per atom, changes by −0.06% when squeezed and by +0.05% when stretched, so d ln m/d ln V is 0.03.", "A small strain leads to a lower energy, so the structure may be unstable, and these results are for it with its symmetry kept.", "The remaining notes are on the crystal's structure and ground state.", "Another structure of this formula, one built by analogy with a form of CrTa₂O₆, in space group P4_2/mnm, lies 56 meV per atom below the crystal."]}, "run_times": {"this_property": ["r²SCAN+U relaxation in a fixed cell, 9 runs (18 atoms, 200 k-points, spin-polarised): from 22 s (2 steps) to 56 s (5 steps) on 16 vCPUs (Intel Xeon), summing to 5.5 min.", "r²SCAN+U single point with band energies, 3 runs (18 atoms, 200 k-points, bands at 57 k-points, spin-polarised): 17 to 25 s each on 16 vCPUs (Intel Xeon), summing to 66 s.", "Together these used 1.8 vCPU-hours."]}}